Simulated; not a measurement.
{"formula": "Ca2Cu15Zn2", "space_group": "R-3m", "property": "relaxed structure and formation energy", "method": {"name": "r²SCAN", "program": "dft", "known_error": "On alloys and other crystals with few anions or none in our tests, it missed measured formation enthalpies by 0.05 eV per atom and volumes by 1.5% on average. Its competing phases and elements may have used any of our builds. Put on one zero, their energies agreed within 0.13 meV per atom in nine of ten, but about one magnetic run in fifty ended in another state."}, "notes": ["A learned potential took the relaxation's first steps, and DFT finished it. No distortion of lower symmetry was looked for, except any that an order of spins or orbitals brings, so the crystal may be unstable against one.", "The hull is built from a list of measured and predicted phases of these elements, in the same method. Most of those were relaxed by a learned potential and then loosely by DFT, which in a few left the potential's cell as it was.", "In our tests the cohesive energies of 22 transition metals missed by 0.4 eV per atom on average, and a compound carries its elements' errors in proportion.", "The states at the Fermi level are averaged over about 0.1 eV.", "A label such as Cu1 counts that element's sites, in the structure's order.", "The formation energy is relative to fcc Ca, fcc Cu and hcp Zn.", "Our list of phases has no other structure of this formula, so none was compared."], "values": {"formation_energy_eV_per_atom": -0.087, "energy_above_hull_meV_per_atom": 17, "cohesive_energy_eV_per_atom": 3.54, "band_gap_eV": 0.0, "states_at_fermi_level_per_eV_per_atom": 0.36, "unenhanced_sommerfeld_coefficient_mJ_per_K2_per_mol_of_atoms": 0.84, "density_g_per_cm3": 7.4, "volume_Å3_per_atom": 13.75, "magnetic_order": "none", "dimensions_of_bonding": 3, "is_polar": false, "nearest_neighbours_Å": {"Cu–Cu": 2.44, "Zn–Zn": 2.49, "Ca–Cu": 3.02}, "neighbours": {"Ca": "18 Cu at 3.02 to 3.33 Å and 1 Zn at 3.08 Å", "Cu1": "8 Cu (4 at 2.44 and 4 at 2.45 Å), 2 Zn at 2.60 Å and 2 Ca at 3.33 Å [icosahedron]", "Cu2": "8 Cu at 2.44 to 2.60 Å, 2 Zn at 2.82 Å and 2 Ca at 3.02 Å [distorted icosahedron]", "Cu3": "8 Cu at 2.45 to 2.60 Å, 1 Zn at 2.62 Å and 3 Ca (1 at 3.05, 1 at 3.21 and 1 at 3.22 Å) [distorted icosahedron]", "Zn": "1 Zn at 2.49 Å, 12 Cu (3 at 2.60, 3 at 2.62 and 6 at 2.82 Å) and 1 Ca at 3.08 Å"}, "shortest_distances_of_other_pairs_Å": {"Ca–Ca": 3.8}, "lowest_mixture_of_other_formulas": [{"formula": "CaCu5", "space_group": "P6/mmm", "share_of_atoms": 0.579, "formation_energy_eV_per_atom": -0.115, "structure_is_from": "the Materials Project"}, {"formula": "Cu3Zn", "space_group": "Pm-3m", "share_of_atoms": 0.368, "formation_energy_eV_per_atom": -0.076, "structure_is_by_analogy": true}, {"formula": "Ca2Cu7Zn3", "space_group": "P2/m", "share_of_atoms": 0.053, "formation_energy_eV_per_atom": -0.181, "structure_is_by_analogy": true}], "energy_above_that_mixture_meV_per_atom": 17}, "structure": {"cell": {"a": 8.527, "c": 12.447}, "sites": [["Ca", "6c", 0, 0, 0.3473], ["Cu", "9d", 0.5, 0, 0.5], ["Cu", "18f", 0.2964, 0, 0], ["Cu", "18h", 0.1649, 0.8351, 0.1776], ["Zn", "6c", 0, 0, 0.1001]], "relaxed_in": "r²SCAN", "before_relaxation": {"source": "a calculated one from the Alexandria database", "space_group": "R-3m", "cell": {"a": 8.641, "c": 12.604}, "sites": [["Ca", "6c", 0, 0, 0.3468], ["Cu", "9d", 0.5, 0, 0.5], ["Cu", "18f", 0.2984, 0, 0], ["Cu", "18h", 0.1653, 0.8347, 0.1777], ["Zn", "6c", 0, 0, 0.1005]]}}, "notes_on_the_results": {"notes": ["The relaxed crystal is itself among the listed phases, one from Alexandria.", "No lower state came from starting with parallel spins."]}, "run_times": {"relaxation_and_ground_state": ["The learned potential PET-MAD, first guess at the structure, which DFT may not use (19 atoms): 11 s on 4 vCPUs (AMD EPYC).", "r²SCAN single point, 4 runs (19 atoms): from 14 s (112 k-points, light settings) to 44 s (112 k-points, spin-polarised, light settings) on 4 vCPUs (Intel Xeon), summing to 1.9 min.", "r²SCAN single point (19 atoms, 400 k-points): 11 s on 16 vCPUs (Intel Xeon).", "r²SCAN relaxation (19 atoms, 175 k-points, 4 steps): 8 s on 16 vCPUs (Intel Xeon).", "r²SCAN single point with band energies (19 atoms, 175 k-points, bands at 98 k-points): 21 s on 16 vCPUs (Intel Xeon).", "Together these used 19 vCPU-minutes."]}}